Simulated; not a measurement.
{"formula": "Y6O5F8", "space_group": "P2_1/c", "property": "band gap", "method": {"name": "HSE06, without phonons or spin–orbit coupling, but for the values that name the coupling", "program": "dft"}, "notes": ["Coordinates of k are in the reciprocal axes of the conventional cell."], "structure": {"cell": {"a": 5.43, "b": 5.533, "c": 33.085, "beta": 90.2}, "sites": [["Y", "4e", 0.2021, 0.2266, 0.4173], ["Y", "4e", 0.2076, 0.2316, 0.0824], ["Y", "4e", 0.211, 0.7156, 0.6651], ["Y", "4e", 0.2107, 0.7485, 0.5], ["Y", "4e", 0.2116, 0.7417, 0.8357], ["Y", "4e", 0.2241, 0.2088, 0.2506], ["O", "4e", 0.0134, 0.0217, 0.542], ["O", "4e", 0.0116, 0.0223, 0.9581], ["O", "4e", 0.0311, 0.508, 0.1276], ["O", "4e", 0.0233, 0.5079, 0.3747], ["O", "4e", 0.0387, 0.0119, 0.7896], ["F", "4e", 0.047, 0.0121, 0.7085], ["F", "4e", 0.3865, 0.6657, 0.7502], ["F", "4e", 0.4072, 0.1259, 0.3142], ["F", "4e", 0.407, 0.1432, 0.1851], ["F", "4e", 0.4449, 0.6084, 0.8883], ["F", "4e", 0.4597, 0.6004, 0.614], ["F", "4e", 0.48, 0.0751, 0.0375], ["F", "4e", 0.4799, 0.0769, 0.4625]], "relaxed_in": "r²SCAN", "starting_structure": "a calculated one from the Materials Project"}, "values": {"band_gap_eV": 6.8, "gap_type": "indirect", "valence_top_at": "zone-boundary point k = (0.5, 0, 0)", "conduction_bottom_at": "Γ", "least_direct_gap_eV": 6.86, "least_direct_gap_at": "Γ", "band_gap_with_spin_orbit_eV": 6.79}, "ground_state": {"method": "r²SCAN", "program": "dft", "energy_above_hull_meV_per_atom": 13, "band_gap_eV": 5.79, "magnetic_order": "none"}, "notes_on_the_results": {"notes": ["The gap with spin–orbit coupling is HSE06's, less the 0.01 eV that the coupling takes from the gap in r²SCAN on this structure."], "on_the_method": {"known_error": "In our tests on 19 crystals other than halides to which it gave over 6 eV, HSE06 missed the measured gap, mostly an edge of absorption, by 0.65 eV on average, and was usually too narrow."}}, "run_times": {"this_property": ["HSE06 single point with band energies (76 atoms, 9 k-points, bands at 3 k-points): 63 s on 32 vCPUs (Intel Xeon).", "r²SCAN+SOC single point with band energies (76 atoms, 18 k-points, with a search for the band edges over many further k-points): 3.0 min on 16 vCPUs (Intel Xeon).", "Together these used 82 vCPU-minutes.", "Of these, the runs added for a study of the band edges with spin–orbit coupling (methods run: r²SCAN+SOC) used 49 vCPU-minutes.", "A calculation may also rest on runs that weren't added for it."]}}